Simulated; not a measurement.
{"formula": "SmPO4", "space_group": "P2_1/c", "property": "relaxed structure and ground state", "method": {"name": "BLYP", "program": "our DFT code", "in_general": "The crystal is relaxed with density functional theory in our DFT code, a plane-wave PAW code, using BLYP, a GGA functional, with spin. DFT starts from a learned potential's guess (PET-MAD or PET-OMat) where that lies near the starting structure, and from the starting structure too where the guess goes far. A few collinear magnetic orders are tried wherever a moment survives, and the relaxation keeps the starting symmetry unless such an order lowers it. All this is at 0 K, for perfectly ordered crystals, without zero-point energy, spin–orbit coupling, a Hubbard U or long-range dispersion forces.", "caveats": ["Holding 4f in the core can leave false steps in formation energy against La and Lu, which keep it in the valence. We haven't measured them in BLYP. A frozen 4f shell overstates the lanthanides' contraction. In our r²SCAN tests against measured cells, insulators' volumes were typically 2% too large with Pr or Nd and 1 to 2% too small with Dy to Tm, against 0.5% too large with Y, La or Lu.", "Our PAW files hold the 4f electrons of Sm in the core, as those of a trivalent ion, so its 4f moments and levels are left out unless a method treats that shell by name."]}, "notes": ["Sm is calculated as trivalent, with its 4f electrons held in the core, so their moment and levels are left out. Its PAW file is pslibrary's, regenerated by Quantum ESPRESSO 7.5's atomic code with an added f projector that was set by agreement with VASP.", "Holding 4f in the core can leave false steps in formation energy against La and Lu, which keep it in the valence. We haven't measured them in BLYP. A frozen 4f shell overstates the lanthanides' contraction. In our r²SCAN tests against measured cells, insulators' volumes were typically 2% too large with Pr or Nd and 1 to 2% too small with Dy to Tm, against 0.5% too large with Y, La or Lu."], "values": {"volume_Å3_per_atom": 12.62, "density_g_per_cm3": 5.38, "formation_energy_eV_per_atom": -3.009, "band_gap_eV": 5.66, "least_direct_gap_eV": 5.68, "magnetic_order_without_4f_moments": "none"}, "structure": {"cell": {"a": 6.48, "b": 7.03, "c": 8.19, "beta": 125.71}, "sites": [["Sm", "4e", 0.192, 0.1539, 0.2852], ["P", "4e", 0.308, 0.6588, 0.1982], ["O", "4e", 0.1198, 0.6684, 0.6175], ["O", "4e", 0.1825, 0.5031, 0.2484], ["O", "4e", 0.3429, 0.5972, 0.033], ["O", "4e", 0.416, 0.2075, 0.1228]], "relaxed_in": "BLYP", "starting_structure": "a measured one from the Crystallography Open Database", "before_relaxation": {"space_group": "P2_1/c", "cell": {"a": 6.365, "b": 6.888, "c": 8.049, "beta": 126.3}, "sites": [["Sm", "4e", 0.1834, 0.1564, 0.2815], ["P", "4e", 0.3096, 0.6618, 0.1966], ["O", "4e", 0.1186, 0.6659, 0.6178], ["O", "4e", 0.1906, 0.502, 0.2501], ["O", "4e", 0.3354, 0.6025, 0.0252], ["O", "4e", 0.4104, 0.2125, 0.1217]]}}, "measured": ["Measured at an unlisted temperature: a = 6.365 Å, b = 6.888 Å, c = 8.049 Å and β = 126.30° (Ni et al., American Mineralogist 80, 21, 1995; COD 9001651). The relaxed volume is 6.5% larger. In the measured cell, the relaxed fractional coordinates put every atom within 0.07 Å of its measured place."], "notes_on_the_results": {"notes": ["Relaxed SmPO₄: space group P2_1/c, 24 atoms in the primitive cell, 12.62 Å³ per atom, 5.38 g/cm³", "Neighbours: Sm has 9 O at 2.42 to 2.86 Å [1 more O at 3.36 Å]. P has 4 O (1 at 1.55, 2 at 1.56 and 1 at 1.57 Å). O1 has 1 P at 1.57 Å and 3 Sm (1 at 2.55, 1 at 2.68 and 1 at 2.86 Å). O2 has 1 P at 1.56 Å and 2 Sm at 2.47 and 2.51 Å. O3 has 1 P at 1.56 Å and 2 Sm at 2.42 and 2.49 Å. O4 has 1 P at 1.55 Å and 2 Sm at 2.45 and 2.50 Å. The shortest Sm–P distance is 3.16 Å.", "Formation energy: −3.009 eV per atom, from rhombohedral Sm (space group R-3m), black P (space group Cmce; measured enthalpies start from red P or else from white P, which lies higher) and O₂ molecules.", "Magnetism: no moments survive from a start with parallel spins. Sm's 4f moment is left out, since its 4f electrons are held in the core.", "Band gap (BLYP): 5.66 eV, indirect, from the zone-boundary point k = (0.5, 0, 0) to Γ. The least direct gap is 5.68 eV, at Γ. Here k is in the reciprocal axes of the conventional cell."]}, "run_times": {"this_calculation": ["The learned potential PET-OMat, first guess at the structure, which DFT may not use (24 atoms): 10 s on 4 vCPUs (AMD EPYC).", "Our DFT code, BLYP single point, 2 runs (24 atoms): 19 s (36 k-points, spin-polarised) and 19 s (126 k-points) on 4 vCPUs (AMD EPYC).", "Our DFT code, BLYP relaxation (24 atoms, 36 k-points, 8 steps): 31 s on 16 vCPUs (Intel Xeon).", "Our DFT code, BLYP single point with band energies (24 atoms, 36 k-points, bands at 89 k-points): 18 s on 16 vCPUs (Intel Xeon).", "Our DFT code, BLYP single point with band energies (24 atoms, 36 k-points, bands at 21 k-points): 13 s on 4 vCPUs (AMD EPYC).", "Together these used 17 vCPU-minutes."]}}